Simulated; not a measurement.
{"formula": "Rh9Ir2Pd", "space_group": "P4/mmm", "property": "Bader charges", "method": {"name": "r²SCAN, with Bader's analysis of the density", "program": "our DFT code", "known_error": "In our tests on over 100 crystals, our DFT code's and VASP's mean charges of an element differed by 0.01 e in the median, and by about 0.3 e at most, in perchlorates, where our DFT code's match a calculation with all the electrons."}, "notes": ["Sites are numbered by element in the order of the structure's list, and are given only where an element's atoms differ by 0.05 e or more.", "A Bader charge is not an oxidation state: in a salt it's usually smaller, and in an alloy it also counts how the atoms share the space.", "Our own script averages the atoms' charges, and gives any maximum of the density on a bond between two like atoms of a non-metal or metalloid to those atoms.", "Electrons between the atoms, as in an electride, count as an atom's unless the density has a maximum there.", "The values leave out spin–orbit coupling."], "structure": {"cell": {"a": 3.813, "c": 11.462}, "sites": [["Rh", "1a", 0, 0, 0], ["Rh", "2e", 0, 0.5, 0.5], ["Rh", "2g", 0, 0, 0.3352], ["Rh", "4i", 0, 0.5, 0.1702], ["Ir", "2h", 0.5, 0.5, 0.3311], ["Pd", "1c", 0.5, 0.5, 0]], "relaxed_in": "r²SCAN", "starting_structure": "a calculated one from the Alexandria database"}, "values": {"mean_charges_e": {"Rh": 0.04, "Ir": -0.15, "Pd": -0.11}, "charges_of_unlike_sites_e": {"Rh1": 0.01, "Rh2": 0.05, "Rh3": 0.06, "Rh4": 0.04}, "mean_basin_volumes_Å3": {"Rh": 13.6, "Ir": 15.2, "Pd": 14.1}}, "ground_state": {"method": "r²SCAN", "program": "our DFT code", "energy_above_hull_meV_per_atom": 26, "magnetic_order": "none"}, "run_times": {"this_property": ["Our DFT code, r²SCAN single point with Bader charges (12 atoms, 486 k-points): 52 s on 4 vCPUs (Intel Xeon)."]}}